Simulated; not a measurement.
{"formula": "KAg2HfF8", "space_group": "P-1", "property": "effective masses", "method": {"name": "r²SCAN without spin–orbit coupling or phonons, as the bare bands' conductivity masses, averaged over each edge's carriers at 300 K", "program": "The DFT code and BoltzTraP2 26.3.1"}, "notes": ["A carrier's mass is the harmonic mean over directions.", "The distance to the next band is the least at one k-point, among the states within 0.1 eV of the edge.", "The moments are held in their order, which a real crystal may have lost at 300 K. Another order, even of nearly the same energy, can halve or double a heavy mass.", "Values are capped at 50 mₑ. A heavier mass is only rough, and the interpolation's noise can make it far too light.", "The remaining notes are on the crystal's structure and ground state.", "r²SCAN can choose the wrong magnetic order, or give one to a crystal that really has none."], "caution": "Some of these results are doubtful; see the notes after them.", "structure": {"cell": {"a": 4.739, "b": 5.372, "c": 7.545, "alpha": 94.5, "beta": 91.74, "gamma": 93.69}, "sites": [["K", "1a", 0, 0, 0], ["Ag", "2i", 0.4637, 0.4926, 0.763], ["Hf", "1b", 0, 0, 0.5], ["F", "2i", 0.1242, 0.7737, 0.2988], ["F", "2i", 0.1545, 0.7951, 0.6856], ["F", "2i", 0.3519, 0.2365, 0.5069], ["F", "2i", 0.4821, 0.2644, -0.0047]], "relaxed_in": "r²SCAN", "starting_structure": "a calculated one from the Alexandria database"}, "values": {"electron_mass_mₑ": 30, "electron_masses_by_direction_mₑ": {"at 13° from [101]": 13, "at 13° from the normal to the ac plane": 44, "at 27° from [10−1]": "over 50"}, "electron_density_of_states_mass_mₑ": 18, "effective_density_of_conduction_states_at_300_K_per_cm3": 1.9e+21, "distance_to_the_next_conduction_band_of_its_spin_eV": 3.11, "hole_mass_mₑ": 30, "hole_masses_by_direction_mₑ": {"at 5° from [1−11]": 17, "at 22° from [011]": 33, "at 23° from a": "over 50"}, "hole_density_of_states_mass_mₑ": 12, "effective_density_of_valence_states_at_300_K_per_cm3": 1.1e+21, "distance_to_the_next_valence_band_of_its_spin_eV": 0.22}, "ground_state": {"method": "r²SCAN", "program": "dft", "energy_above_hull_meV_per_atom": 77, "magnetic_order": "antiferromagnetic", "kind_of_order_is_decided_in_this_method": false}, "notes_on_the_results": {"notes": ["Electrons: 13.4 mₑ at 13° from [101], 43.7 at 13° from the normal to the ac plane and 360 at 27° from [10−1], with a harmonic mean of 29.8. Their density-of-states mass, with all bands and valleys, is 17.6 mₑ. At the edge's own wavevector, the next band of its spin lies 4.58 eV higher. Among the states within 0.1 eV of the edge, that vertical distance falls to about 3.11 eV.", "Holes: 17.2 mₑ at 5° from [1−11], 32.9 at 22° from [011] and 95 at 23° from a, with a harmonic mean of 30.3. Their density-of-states mass, with all bands and valleys, is 12.4 mₑ. At the edge's own wavevector, the next band of its spin lies 0.36 eV lower. Among the states within 0.1 eV of the edge, that vertical distance falls to about 0.22 eV.", "The gap of these bands, 0.56 eV, is well under HSE06's, 1.24, so their edges may be other states than the real ones, or have other shapes.", "The magnetic cell is twice as large as the crystal's primitive cell. That folds the bands, so the next band can be the same one, brought from another wavevector.", "The remaining notes are on the crystal's structure and ground state.", "The magnetic order is undecided, since the lowest states are too close to rank with confidence.", "The gap depends on the order: in r²SCAN and on the same k-points, another state, with a net moment of 1.0 μB per formula unit, has a gap that is 0.22 eV narrower.", "Where a spin is spread over several atoms, as here, the gap in r²SCAN was typically about half of HSE06's in our tests."], "on_the_method": {"known_error": "We have no test on magnets or on bands as narrow as its electrons' and holes', whose masses depend strongly on the functional, and whose real carriers often hop as small polarons."}}, "run_times": {"this_property": ["r²SCAN single point with band energies, 4 runs (24 atoms, 108 k-points, spin-polarised): from 39 s (bands at 74 k-points) to 2.2 min (bands at 320 k-points) on 16 vCPUs, summing to 5.7 min.", "BoltzTraP2, band interpolation and Boltzmann transport (24 atoms, 6 bands, 234 irreducible k-points): 4 s on 4 vCPUs (Intel Xeon).", "Together these used 91 vCPU-minutes."]}}